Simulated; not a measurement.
{"property": "capture of carriers at a defect's level", "host": "zinc-blende InP", "formula": "InP", "space_group": "F-43m", "defect": "Nb on a site of In", "symbol": "Nb_In", "level": "(+1/0)", "series": ["Capture at the levels of Nb_In in zinc-blende InP", "Capture at the (+1/0) level of Nb_In in zinc-blende InP, alone and with a neighbouring defect", "Capture at the (+1/0) level of defects on a site of In in zinc-blende InP", "Capture at the (+1/0) level of Nb on a cation's site, in several hosts"], "method": "Every value is calculated by DFT, and not measured, in our plane-wave PAW DFT code. Each is under its method's name: the screened hybrid HSE06; DD-r²SCAN, which is r²SCAN with a share of 1/ε∞ = 0.103 of unscreened exact exchange; the middle-range hybrid HISS; or plain r²SCAN, whose gap is too narrow. The cell has 216 sites, on r²SCAN's lattice, with one mean-value k-point and smooth cutoffs centred on 300 eV (HSE06 and HISS) and 360 eV (DD-r²SCAN and r²SCAN). Each charge's start came from a search of many sites, shapes and spins in r²SCAN and HSE06. HSE06 relaxed those starts. To find two states that a downhill path joins, one charge's structure is then given the other charge and relaxed. Each method relaxed both states at those spins, and followed each along the line through the minima, with closed shells kept unpolarised. Lower electronic states were searched for at both minima's structures, and not at the other points. The points take a looser SCF tolerance than the default, which moved a test's energy by under 0.2 meV. Where the carrier leaves its orbital on the defect, the difference of the two curves is extended as a straight line. Levels have Kumagai and Oba's correction (Phys. Rev. B 89, 195205), and count from that method's own band edges. The ions beyond the cell are added, as a second vibration that a point charge displaces, to the relaxation energies, Huang–Rhys factors, light, barriers and cross-sections. Cross-sections follow Alkauskas, Yan and Van de Walle (Phys. Rev. B 90, 075202), on each method's anharmonic curves. All take HSE06's electron–phonon coupling with the bands within 26 meV of the edge, uncorrected for the cell's charge, and a point charge's Sommerfeld factor at HSE06's harmonic mean mass. That analysis is by our own code. There is no spin–orbit coupling, dispersion term, vibrational entropy or narrowing of the gap by vibrations.", "lab_check": {"result": "This kind missed most of the marks that were set before it was compared with measurements. Only its levels passed. The figures are HSE06's, mostly for Si, Ge and GaN, and no gate oxide or silicon nitride was checked.", "levels": "Passed in HSE06 and DD-r²SCAN, and missed in the other two. 55 of 57 were found, and missed by 0.13 eV on average (10% of the gap), and by up to 0.67. DD-r²SCAN's missed by 0.13, HISS's by 0.18 and r²SCAN's by 0.28. Differences within a host missed by 0.14 eV, which is 90% of their mean size, though those over 0.2 eV had the right sign in 93% of pairs. The only three in oxides (Ga₂O₃ and ZnO) were all about 0.4 eV too shallow (34 to 71% of their depth). HSE06's gaps of GaN and AlN are 8% too narrow, and the other hybrids' 5 to 16% too wide. Oxides' gaps may be further off.", "relaxation_energies": "Missed. 20 were too large by 0.17 eV on average (53% of the measured mean), as an offset and not a factor, and the other hybrids' were larger still. In GaN about 0.07 eV of that comes from how the measured ones are defined. Changes within a host were good to 28%, and those over 0.1 eV had the right sign in 96% of pairs. Ten phonon energies were 37% too low, largely as they leave out the ions beyond the cell.", "light": "Missed. All 16 energies were too low, by 0.45 eV on average (17%; DD-r²SCAN's missed by 12% and HISS's by 11%) and by up to 1.3 in ZnO, though changes over 0.2 eV within a host all had the right sign. Ten widths in GaN were within 11% on average, but their order was unreliable.", "cross_sections": "Missed badly. 30 of 44 got a value. The 16 that release under three times their relaxation energy were off by a median factor of 10, and by up to 10⁵. The other 14 were off by a median factor of about 6,000, and by up to 10¹⁰ or more, nearly all too low, as were all 7 at attractive centres.", "barriers": "Missed. The cross-sections' own had a value for only 11, which missed by 0.02 eV on average, or as much as their size. Of the 16 classical barriers on the curves, 8 were under 0.1 eV, and the rest were 0.12 to 2.3 eV. So a high barrier or a small cross-section here doesn't show that the real capture is slow."}, "known_error": "A random sample, of 69 levels of 25 defects, was repeated in HSE06 in a cell about twice as large, at one k-point. In gaps over 2 eV the levels moved by 0.3% of the gap on average, the relaxation energies by 1.5% of their mean and the barriers by 5% of theirs. In narrower gaps those were 1.3%, 7% and 27%, the last mostly in a few cases. Cross-sections typically moved under twofold, but at worst by over 10⁵ (in Ge). By the later, fuller set of those repeats, about one in nine distances between the minima, and one in seven Huang–Rhys factors, moved by 10% or more. Searching 26 crossings in all coordinates changed their barriers by about 20% of their mean, and lowered 5 by over 0.1 eV. In a small cell, VASP's HSE06 repeated 172 sums of the two relaxation energies to 0.3% of their mean in the wider gaps, and to 0.5% in the narrower. In one more it ended in another electronic state, and was 55% higher. A barrier that rests on an extended curve is rough. Searching 47 defects again, with three times the random moves, found a state that was over 0.1 eV lower at 5 of their 154 stable charges (3%), all in oxides.", "definitions": "Q is the mass-weighted distance along the straight line from the higher charge's minimum (x = 0) to the lower's (x = 1). A charge's relaxation energy is its energy at the other's structure above its own minimum. Its phonon energy is from the cell's curvature along Q about that minimum, and its Huang–Rhys factor counts the phonons in its relaxation. A barrier on the curves is the least classical energy at which the two states meet, with the carrier at its band's edge. Tunnelling or a crossing off the line can make a real activation energy far lower, and a repulsive centre's field adds to it. Marcus's is (released − λ)²/4λ, for the mean relaxation energy λ, where the two are within twofold. A capture is inverted if it releases more than the final charge's relaxation energy. Light's energies are vertical ones, between the level and that band's edge. They're given where they lie in the gap and both charges keep the carrier on the defect, and don't show that it glows. A width is at half height, for a Gaussian. It takes one vibration along the line for all those in the cell, and so is narrower than they would give wherever soft and stiff ones both take part. A cross-section is for direct capture by many phonons alone, into one final structure, and is the coefficient over √(3kT/m), with the density-of-states mass. It leaves out capture through excited or hydrogen-like states, other vibrations, Auger capture and light, so a real one can be far larger. The carrier is taken to be in its band, though many oxides trap holes by themselves. A host's atom between the sites, with an empty site beside it, has sometimes just swung aside by about 1 Å, with its bonds whole. A small v is a vacancy.", "notes_with_values_in_HSE06_unless_they_name_another_method": ["Some of these results are doubtful; see the notes after them."], "band_gap_eV": {"HSE06": 1.35, "DD-r²SCAN": 1.48, "HISS": 1.73, "r²SCAN": 1.03}, "level_above_valence_band_eV": {"HSE06": 0.62, "DD-r²SCAN": 0.63, "HISS": 0.63, "r²SCAN": 0.46}, "distance_between_the_minima_u½Å": {"HSE06": 1.41, "DD-r²SCAN": 1.38, "HISS": 1.46, "r²SCAN": 1.32}, "longest_move_of_an_atom_Å": {"HSE06": 0.05, "DD-r²SCAN": 0.05, "HISS": 0.06, "r²SCAN": 0.04}, "part_of_each_relaxation_energy_from_ions_beyond_the_cell_eV": 0.03, "states": [{"charge": 1, "net_spin_μB": 1, "structure_in_HSE06": "One Nb lies on a 4-fold site of In, with 4 P at 2.45 Å.", "relaxation_energy_eV": {"HSE06": 0.14, "DD-r²SCAN": 0.14, "HISS": 0.17, "r²SCAN": 0.12}, "phonon_energy_meV": {"HSE06": 22, "DD-r²SCAN": 22, "HISS": 24, "r²SCAN": 21}, "Huang_Rhys_factor": {"HSE06": 6.0, "DD-r²SCAN": 5.8, "HISS": 6.9, "r²SCAN": 5.1}}, {"charge": 0, "net_spin_μB": 2, "structure_in_HSE06": "One Nb lies on a 4-fold site of In, with 4 P at 2.48 to 2.49 Å.", "relaxation_energy_eV": {"HSE06": 0.14, "DD-r²SCAN": 0.14, "HISS": 0.17, "r²SCAN": 0.12}, "phonon_energy_meV": {"HSE06": 22, "DD-r²SCAN": 23, "HISS": 24, "r²SCAN": 22}, "Huang_Rhys_factor": {"HSE06": 5.9, "DD-r²SCAN": 5.7, "HISS": 6.7, "r²SCAN": 5.0}}], "electron_capture": {"reaction": "Nb_In(+1) + e⁻ → Nb_In(0)", "centre": "attractive", "energy_released_eV": {"HSE06": 0.73, "DD-r²SCAN": 0.85, "HISS": 1.1, "r²SCAN": 0.57}, "barrier_on_the_curves_eV": {"HSE06": 0.62, "DD-r²SCAN": 0.96, "HISS": 1.37, "r²SCAN": 0.42}, "Marcus's_barrier_eV": {"HSE06": 0.58, "DD-r²SCAN": 0.9, "HISS": 1.23, "r²SCAN": 0.41}, "emitted_light_eV": {"HSE06": 0.58, "DD-r²SCAN": 0.71, "HISS": 0.93, "r²SCAN": 0.45}, "its_width_at_0_K_eV": {"HSE06": 0.14, "DD-r²SCAN": 0.14, "HISS": 0.16, "r²SCAN": 0.13}, "absorbed_light_that_frees_the_carrier_eV": {"HSE06": 0.87, "DD-r²SCAN": 1.0, "HISS": 1.27, "r²SCAN": 0.69}, "doubts_on_the_cross_section": "In HSE06 the capture releases over three times its relaxation energy, where one vibration gives far too little, and other routes usually take over. The coupling is that of one of several orbitals of nearly the same energy, so the carrier's own may differ. With the coupling at Nb_In(+1) instead, HSE06 gives 4.8e-22 cm². An attractive centre often captures much faster through its hydrogen-like states.", "direct_multiphonon_cross_section_at_300_K_cm²": {"HSE06": 1.4e-24, "DD-r²SCAN": "under 1e-24", "HISS": "under 1e-24", "r²SCAN": 1.2e-22}, "in_HSE06": {"coupling_eV_per_u½Å": 0.0002, "coupling_taken_at": "Nb_In(0)", "Sommerfeld_factor_at_300_K": 3.8, "coefficient_at_300_K_cm³_per_s": 5.9e-17, "cross_section_cm²": {"150 K": "under 1e-24", "450 K": 2.4e-23}}}, "hole_capture": {"reaction": "Nb_In(0) + h⁺ → Nb_In(+1)", "centre": "neutral", "energy_released_eV": {"HSE06": 0.62, "DD-r²SCAN": 0.63, "HISS": 0.63, "r²SCAN": 0.46}, "barrier_rests_on_an_extended_curve_in": "HSE06, DD-r²SCAN, HISS and r²SCAN", "barrier_on_the_curves_eV": {"HSE06": 0.41, "DD-r²SCAN": 0.43, "HISS": 0.3, "r²SCAN": 0.24}, "Marcus's_barrier_eV": {"HSE06": 0.4, "DD-r²SCAN": 0.42, "HISS": 0.3, "r²SCAN": 0.23}, "emitted_light_eV": {"HSE06": 0.48, "DD-r²SCAN": 0.48, "HISS": 0.46, "r²SCAN": 0.34}, "its_width_at_0_K_eV": {"HSE06": 0.14, "DD-r²SCAN": 0.14, "HISS": 0.16, "r²SCAN": 0.13}, "absorbed_light_that_frees_the_carrier_eV": {"HSE06": 0.77, "DD-r²SCAN": 0.77, "HISS": 0.8, "r²SCAN": 0.58}, "doubts_on_the_cross_section": "In HSE06 the capture releases over three times its relaxation energy, where one vibration gives far too little, and other routes usually take over. The coupling along the line is very weak, as it is where symmetry forbids it, so other vibrations, or a band just past the edge, may carry the capture.", "direct_multiphonon_cross_section_at_300_K_cm²": {"HSE06": 1.1e-22, "DD-r²SCAN": 7.3e-23, "HISS": 9.2e-22, "r²SCAN": 5.5e-21}, "its_range_among_the_hybrids_in_decades": 1.1, "in_HSE06": {"coupling_eV_per_u½Å": 0.0002, "coupling_taken_at": "Nb_In(+1)", "Sommerfeld_factor_at_300_K": 1.0, "coefficient_at_300_K_cm³_per_s": 1.6e-15, "cross_section_cm²": {"150 K": 5.8e-24, "450 K": 9.2e-22}, "its_activation_energy_near_300_K_eV": 0.13}}, "agreement_between_methods": {"the_level_lies": {"in the gap's lower half": "HSE06, DD-r²SCAN, HISS and r²SCAN"}, "the_lower_barrier_on_the_curves_is": {"the hole's": "HSE06, DD-r²SCAN, HISS and r²SCAN"}, "the_electron's_capture_is": {"inverted": "HSE06, DD-r²SCAN, HISS and r²SCAN"}, "the_hole's_capture_is": {"inverted": "HSE06, DD-r²SCAN, HISS and r²SCAN"}, "range_of_λ_among_the_hybrids_as_percent_of_its_mean": 21}, "atoms_in_HSE06": {"orbital_that_takes_the_carrier": "By Löwdin's projections at x = 0.5 and one k-point, which can make like atoms differ, it has 68% on Nb1 (mostly d), and 2% on the half of the atoms that is furthest from the defect.", "bonds_and_near_distances_that_change_most_Å_from_+1_to_0": ["In4–P1 2.632 → 2.573", "In1–P2 2.631 → 2.573", "In3–P4 2.629 → 2.573", "In2–P3 2.629 → 2.573", "P1–Nb1 2.447 → 2.486", "P4–Nb1 2.448 → 2.484"], "columns": "atom | place at x = 0, in Å from the defect's middle | move to x = 1, in Å | moments at x = 0 and 1, in μB | Bader charges likewise", "nearest_atoms": ["Nb1 | 0.00 0.00 0.00 | 0.00 0.00 0.00 | 0.78 1.49 | 1.51 1.37", "P1 | -1.40 1.44 -1.40 | -0.04 0.00 -0.03 | 0.01 0.04 | -1.07 -1.07", "P2 | 1.40 1.44 1.40 | 0.03 -0.01 0.03 | 0.01 0.04 | -1.07 -1.07", "P3 | -1.41 -1.43 1.40 | -0.03 0.00 0.03 | 0.01 0.04 | -1.07 -1.07", "P4 | 1.40 -1.43 -1.41 | 0.03 0.00 -0.03 | 0.01 0.04 | -1.07 -1.07", "In1 | 2.94 -0.02 2.94 | 0.00 0.03 0.00 | 0.00 0.02 | 0.99 0.98", "In2 | -2.95 0.03 2.94 | 0.00 -0.03 0.00 | 0.00 0.02 | 0.99 0.97", "In3 | 2.94 0.03 -2.95 | 0.00 -0.03 0.00 | 0.00 0.02 | 0.99 0.97", "In4 | -2.95 -0.02 -2.95 | 0.00 0.03 0.00 | 0.00 0.02 | 0.99 0.98"]}, "curves_in_HSE06": {"columns": "x | Q in u½Å | the cell's energy in eV above its own minimum, of Nb_In(+1) | of Nb_In(0). Brackets mark a point that the curve leaves out, as one charge's electrons are changing their state there or before it, and a dash one that wasn't obtained.", "points": ["-4.91 | -6.94 | 2.595 | 3.687", "-3.57 | -5.05 | 1.394 | 2.261", "-2.31 | -3.26 | 0.593 | 1.216", "-1.10 | -1.55 | 0.137 | 0.502", "0.00 | 0.00 | 0.000 | 0.117", "0.25 | 0.35 | 0.007 | 0.066", "0.50 | 0.71 | 0.029 | 0.029", "0.75 | 1.06 | 0.066 | 0.007", "1.00 | 1.41 | 0.117 | 0.000", "2.09 | 2.94 | 0.521 | 0.145", "3.19 | 4.51 | (1.172) | 0.612", "4.28 | 6.04 | – | 1.414", "5.39 | 7.60 | – | 2.617"]}, "host_crystal": {"primitive_cell_Å": ["2.9534 -2.9534 0.0000", "-2.9534 0.0000 -2.9533", "2.9534 2.9534 0.0000"], "supercell_matrix": [[-3, -6, -3], [-3, 0, 3], [-3, 0, -3]], "nearest_image_Å": 17.7, "means_over_directions_in_r²SCAN": {"optical_permittivity": 9.74, "static_permittivity": 12.7, "mean_longitudinal_optical_phonon_meV": 42}, "masses_of_one_band_and_valley_in_HSE06": {"electron": {"density_of_states": 0.081, "harmonic_mean": 0.081}, "hole": {"density_of_states": 0.68, "harmonic_mean": 0.17}}}, "notes_on_the_results": {"notes_with_values_in_HSE06_unless_they_name_another_method": ["In this host bonds that should be equal can come out slightly unequal. "]}, "run_times": ["HSE06 relaxation and search for lower electronic states in our DFT code, 3 runs (216 atoms): 31 to 91 s each on one H100.", "HSE06 in our DFT code: both charges' relaxations, the points of both curves, and the searches for lower electronic states (216 atoms): 434 s on one H100.", "HSE06 relaxation of the perfect supercell, and band edges in the primitive cell, in our DFT code (216 atoms): 16 s on one H200.", "HSE06 electron–phonon couplings with the band edges in our DFT code (216 atoms): 327 s on one H100.", "DD-r²SCAN in our DFT code: both charges' relaxations, the points of both curves, and the searches for lower electronic states (216 atoms): 562 s on one H100.", "DD-r²SCAN relaxation of the perfect supercell, and band edges in the primitive cell, in our DFT code (216 atoms): 21 s on one H200.", "HISS in our DFT code: both charges' relaxations, the points of both curves, and the searches for lower electronic states (216 atoms): 540 s on one H100.", "HISS relaxation of the perfect supercell, and band edges in the primitive cell, in our DFT code (216 atoms): 27 s on one H200.", "r²SCAN in our DFT code: both charges' relaxations, the points of both curves, and the searches for lower electronic states (216 atoms): 1,894 s on 32 vCPUs (AMD EPYC).", "r²SCAN relaxation of the perfect supercell, and band edges in the primitive cell, in our DFT code (216 atoms): 27 s on 32 vCPUs (AMD EPYC)."]}